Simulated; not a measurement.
{"formula": "YFe3CoB", "space_group": "P6/mmm", "property": "orbital make-up of the electronic states", "method": {"name": "r²SCAN, with Löwdin's projections of the states", "program": "our DFT code", "known_error": "In our tests on 61 crystals, our DFT code and VASP agreed within 0.05 eV on a centre and 1 point on a share nine times in ten, but another choice of orbitals often changes a share by 10 to 60% of itself, and typically moves a centre by 0.1 eV, or by 0.3 for an early metal's d and 0.7 for a metal's p."}, "notes": ["Our DFT code projects the states on free atoms' orbitals, made orthogonal by Löwdin's method, and our own script averages over energy, so counts and shares are approximate.", "A shell's centre is the mean energy of the middle 80% of its filled states, over all its element's atoms, and its marks are the means around their 10% and 90% points. Its count includes its share of the bonds, so a formally empty shell has one too.", "Energies are from the Fermi level, and states are counted down to −12 eV, or −17 for Y 4d and B 2p. A shell may have gaps between its marks, so its centre is a mean and needn't be a level. Weight in a distant band can pull a mark far out, and the centre too.", "Densities of states are of both spins, and are converged to about 5%, except beside narrow peaks and in dips. Those at the Fermi level are averaged over about 0.1 eV, so beside a steep edge they take in its tail.", "The rest of the states lies in shells that aren't named, such as most elements' outer s, or in no orbital, as between the atoms. Most metals' empty p shells aren't projected on, so their neighbours' counts and shares take in part of that weight.", "The d shell of Y is wide enough to take in part of the neighbours' states, so its weight in the filled states and at the Fermi level can be too high.", "The remaining notes are on the crystal's structure and ground state.", "r²SCAN puts the magnetic metals Cr, Fe and Co too low in energy beside many of their compounds, so one that has been made can seem unstable, most of all where that element is among its competing phases.", "r²SCAN can give a metal moments that are too large, or that the real one lacks, and can choose the wrong order."], "values": {"filled_shells": {"Y 4d": {"electrons_per_atom": 2.2, "centre_eV": -2.52, "lower_mark_eV": -5.8, "upper_mark_eV": -0.6}, "Fe 3d": {"electrons_per_atom": 6.7, "centre_eV": -2.63, "lower_mark_eV": -4.6, "upper_mark_eV": -0.8}, "Co 3d": {"electrons_per_atom": 7.7, "centre_eV": -2.72, "lower_mark_eV": -4.3, "upper_mark_eV": -1.2}, "B 2p": {"electrons_per_atom": 2.9, "centre_eV": -3.42, "lower_mark_eV": -5.9, "upper_mark_eV": -0.8}}, "states_at_the_fermi_level_per_eV_per_atom": 0.42, "mean_states_per_eV_per_atom_in_ranges_from_the_fermi_level": {"−1.5 to 0 eV": 0.87, "−0.3 to 0 eV": 0.62, "0 to 0.3 eV": 0.39, "0 to 1.5 eV": 0.76}, "shares_at_the_fermi_level_percent": {"Fe 3d": 51, "Co 3d": 18, "Y 4d": 12, "B 2p": 5, "the rest": 13}, "states_at_the_fermi_level_per_eV_per_atom_of_its_element": {"Y 4d": 0.31, "Fe 3d": 0.43, "Co 3d": 0.45, "B 2p": 0.12}}, "structure": {"cell": {"a": 5.095, "c": 7.022}, "sites": [["Y", "1a", 0, 0, 0], ["Y", "1b", 0, 0, 0.5], ["Fe", "6i", 0.5, 0, 0.2824], ["Co", "2c", "1/3", "2/3", 0], ["B", "2d", "1/3", "2/3", 0.5]], "relaxed_in": "r²SCAN", "starting_structure": "a calculated one from the Open Quantum Materials Database"}, "ground_state": {"method": "r²SCAN", "program": "our DFT code", "energy_above_hull_meV_per_atom": 81, "magnetic_order": "antiferromagnetic"}, "notes_on_the_results": {"notes": ["Within 1.5 eV of the Fermi level the density of states, per eV and atom and averaged over about 0.1 eV, is highest (1.63) at −0.95 eV. Within 1.5 eV of the Fermi level it is lowest (0.34) at +0.15 eV."]}, "run_times": {"this_property": ["Our DFT code, r²SCAN single point with density of states (24 atoms, 192 k-points, 1,125-point k-mesh for the density of states, spin-polarised): 73 s on 16 vCPUs (Intel Xeon)."]}}